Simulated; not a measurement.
{"formula": "RbNbO3", "space_group": "P4mm", "property": "point defect", "of": {"defect": "Ni on Nb's site"}, "method": {"name": "r²SCAN supercell at one k-point, searched from several starting structures in PBEsol, corrected for its size, and set against HSE06's band edges", "program": "VASP 6.6.1, with our DFT code for the band edges and the permittivity, and pydefect 0.10.1 for the correction", "known_error": "Twenty-nine levels of Ti to Cu, nearly all in tetrahedral semiconductors, were 0.2 eV from measured ones on average, but both in gaps of over 3.5 eV were 0.8 too high; formation energies were 0.5 eV off for Schottky and Frenkel pairs, nearly all in halides, and a like calculation of neutral oxygen vacancies was 0.8 eV off."}, "notes": ["Charges from −1 to −3 were calculated, in a supercell of 50 atoms whose images lie 10.2 Å apart. There, at one mean-value k-point, away from Γ, VASP relaxed 16 defect structures with PBEsol, and then, with r²SCAN, the best at each charge that the defect held. A relaxation stops, often at its first step in the second functional, once it is predicted to gain under 4 meV more in the first or 8 meV in the second, and that gain is counted. One that runs out of steps may have up to 50 meV left. The size correction (after Kumagai and Oba) uses a static permittivity of 6 to 42 by axis.", "Where Ni has a partly filled d or f shell, its levels are less sure, since r²SCAN misplaces such a shell.", "Only the nearest neighbours are listed, so longer bonds may be left out.", "The remaining notes are on the crystal's structure and ground state.", "The measured crystal that matches it was made under high pressure, and may be only metastable at normal pressure.", "A real form can lie above another if it is made at high pressure or temperature. DFT can also misrank two forms, as r²SCAN puts rutile above anatase, and hcp Co above bcc.", "The gap in r²SCAN is typically 20 to 30% too narrow, by our tests."], "caution": "Some of these results are doubtful; see the notes after them.", "structure": {"cell": {"a": 3.837, "c": 5.506}, "sites": [["Rb", "1a", 0, 0, 0], ["Nb", "1b", 0.5, 0.5, 0.5083], ["O", "1b", 0.5, 0.5, 0.1854], ["O", "2c", 0.5, 0, 0.5974]], "relaxed_in": "r²SCAN", "starting_structure": "a measured one from the Crystallography Open Database"}, "values": {"stable_charges": null, "transition_levels": null}, "ground_state": {"method": "r²SCAN", "program": "our DFT code", "energy_above_hull_meV_per_atom": 19, "magnetic_order": "none"}, "notes_on_the_results": {"notes": ["The band edges are HSE06's, by our DFT code, 3.1 eV apart. Aligned by the mean electrostatic potential, HSE06's valence-band top lies 0.70 eV below r²SCAN's, and its conduction-band bottom 0.30 eV above r²SCAN's, whose gap is 2.07 eV with the supercell's settings. Unless it is said below, a deep level stays put while those edges move, so its depth changes by that edge's shift.", "The defect's levels aren't settled, since at a charge of −1 a run didn't finish or didn't settle.", "The study goes on without counting those runs of the defect, so none of the numbers below is settled. That leaves no calculated state at a charge of −1, though one there may be stable. It may lie far lower, so any formation energy below may be far too high, and any charge beyond those that were calculated is a guess. As the Fermi level rises through the gap, the defect's charge goes from 0 to −1, then −2, then −3. (0/−1) isn't settled: at a charge of 0, a further hole may well be held like the one before it, but this method can't show by how much. (−1/−2) isn't settled: at a charge of −1, a state that holds its hole may be missing. (−2/−3) lies 1.41 eV above the valence-band top and 1.65 eV below the conduction-band bottom. It isn't known whether the defect can turn positive.", "At a charge of −3, it has 4 O at 1.84 Å, where Nb had 5 O at 1.78 to 1.98 Å (of which 1 O is now 3.46 Å away), and one O atom has moved 1.4 Å away from the defect's site. At a charge of −2, with one unpaired electron and 70% of the atoms' spin on one Ni, it has 4 O at 1.78 to 1.83 Å, where Nb had 5 O at 1.78 to 1.98 Å (of which 1 O is now 3.42 Å away), and one O atom has moved 1.4 Å away from the defect's site.", "Formation energy, not settled: 2.24 eV with the Fermi level in mid-gap (5.19 eV or less at the valence-band top and −2.36 eV at the conduction-band bottom), under the conditions of growth that favour the defect most, with chemical potentials, counted from the elements at 0 K, of −1.23 eV for Ni and −8.13 eV for Nb, in equilibrium with O₂ gas at 1000 K and 1 bar, solid Rb₃NbO₄ from Alexandria and solid NiO from the Materials Project. Where the energy is below zero, the defect would form until it had moved the Fermi level.", "At a charge of −2 the defect can capture an electron from the conduction-band bottom, which frees 1.65 eV. Its luminescence isn't settled, since its levels aren't, so these numbers are only for information. The atoms then move, by 1.3 amu^½ Å in mass-weighted distance, and give 0.82 eV to phonons, so the emission peaks at 0.83 eV. Of that relaxation, 0.50 eV is the correction for the cell's size, mostly for the ions' polarisation beyond it. The motion and its forces are only those within the cell. By the forces that set off that motion, the phonons' mean energy is 85 meV, and so the Huang–Rhys factor is 9.6. That makes the band 0.62 eV wide at half its height in the cold, and 0.65 eV at 300 K. The two states' parabolas cross 0.21 eV up, which is the classical barrier to capture without light. Any error in HSE06's gap passes into these energies.", "These further numbers aren't settled. A state at a charge of −1 isn't counted, since the run of another spin didn't settle. If it is counted, then by r²SCAN's own states, at −1, −2 and −3, (−1/−3) lies 1.50 eV below the conduction-band bottom, and the metastable (−1/−2) lies 1.35 eV below the conduction-band bottom. The formation energy in mid-gap is then 2.17 eV, under the conditions of growth that favour the defect most.", "The remaining notes are on the crystal's structure and ground state.", "The crystal's relaxation moved far from the starting structure.", "Its volume ends 17% larger and its cell's c ends 28% longer than in the measured structure from which it began, which is beyond the usual error.", "The crystal lies 19 meV per atom above another structure of this formula, a measured one (COD 1530739) in space group P-1."]}, "run_times": {"this_property": ["Our DFT code, r²SCAN single point (5 atoms, 100 k-points): 6 s on 4 vCPUs (Intel Xeon).", "Our DFT code, HSE06 single point with band energies (5 atoms, 108 k-points, bands at 2 k-points): 11 s on 16 vCPUs (AMD EPYC).", "Our DFT code, r²SCAN single point with band energies (5 atoms, 216 k-points, bands at 4 k-points): 11 s on 4 vCPUs (Intel Xeon).", "Our DFT code, r²SCAN DFPT Γ-point phonons, permittivity and Born charges with their ground state (5 atoms, 100 k-points, further k-points of its own for the field's response): 63 s on 4 vCPUs (Intel Xeon).", "pydefect, finite-size charge corrections, 23 runs: 1 to 4 s each on 4 vCPUs, summing to 48 s.", "Its runs, timed or not, include those on the perfect crystal, and any on an element, but not those behind its hull of competing phases."]}}